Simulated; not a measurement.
{"formula": "Tl2MgSnS4", "space_group": "I-42m", "property": "electric field gradients and quadrupole couplings", "method": {"name": "r²SCAN+rVV10", "program": "dft", "known_error": "In our tests on 74 crystals, 83 quadrupole couplings of various elements lay typically 10% from the measured ones, and within 25% four times in five, though small ones can be far off."}, "notes": ["The gradients are for atoms at rest. Vzz is the tensor's principal value of largest size. A coupling is the size of eQVzz/h, for the isotope's tabulated quadrupole moment Q (Stone, IAEA, INDC(NDS)-0833, 2021).", "Spin–orbit coupling is left out, which can move the gradients at and beside Tl and Sn. In our tests it moved some heavy elements' by next to nothing, and Bi's in Bi₂Se₃ by over half.", "We haven't compared a gradient at Tl with measurement, so the known error doesn't cover it.", "The remaining notes are on the crystal's structure and ground state.", "Without spin–orbit coupling, a narrow gap in r²SCAN+rVV10 of a compound of Sb, Te, Hg or Tl can be too wide as well as too narrow.", "With spin–orbit coupling a gap in r²SCAN+rVV10 is usually too narrow, so it needn't be nearer the real one than the gap without."], "values": {"sites": {"Tl": {"Vzz_1e21_V_per_m2": -3.11, "asymmetry": 0.51}, "Mg": {"Vzz_1e21_V_per_m2": -1.01, "asymmetry": 0.0, "Vzz_axis": "along c", "isotope": "25Mg", "quadrupole_coupling_size_MHz": 4.85, "highest_NQR_line_MHz": 1.45}, "Sn": {"Vzz_1e21_V_per_m2": -4.92, "asymmetry": 0.0}, "S": {"Vzz_1e21_V_per_m2": 12.3, "asymmetry": 0.02, "isotope": "33S", "quadrupole_coupling_size_MHz": 20.6, "highest_NQR_line_MHz": 10.3}}}, "structure": {"cell": {"a": 7.811, "c": 6.534}, "sites": [["Tl", "4c", 0, 0.5, 0], ["Mg", "2a", 0, 0, 0], ["Sn", "2b", 0, 0, 0.5], ["S", "8i", 0.1655, 0.1655, 0.2586]], "relaxed_in": "r²SCAN+rVV10", "starting_structure": "a calculated one, made by putting other elements into a structure from the Materials Project or the Crystallography Open Database and relaxing it with the learned potential PET-OMat"}, "ground_state": {"method": "r²SCAN+rVV10", "program": "dft", "energy_above_hull_meV_per_atom": 30, "magnetic_order": "none"}, "run_times": {"this_property": ["r²SCAN+rVV10 single point with electric field gradients (8 atoms, 192 k-points): 14 s on 4 vCPUs (Intel Xeon)."]}}